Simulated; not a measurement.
{"formula": "TiCoCu", "space_group": "Cmcm", "property": "Bader charges", "method": {"name": "r²SCAN, with Bader's analysis of the density", "program": "our DFT code", "known_error": "In our tests on over 100 crystals, our DFT code's and VASP's mean charges of an element differed by 0.01 e in the median, and by about 0.3 e at most, in perchlorates, where our DFT code's match a calculation with all the electrons."}, "notes": ["A Bader charge is not an oxidation state: in a salt it's usually smaller, and in an alloy it also counts how the atoms share the space.", "Our own script averages the atoms' charges, and gives any maximum of the density on a bond between two like atoms of a non-metal or metalloid to those atoms.", "Electrons between the atoms, as in an electride, count as an atom's unless the density has a maximum there.", "The remaining notes are on the crystal's structure and ground state.", "r²SCAN puts the magnetic metals Cr, Fe and Co too low in energy beside many of their compounds, so one that has been made can seem unstable, most of all where that element is among its competing phases.", "r²SCAN can give a metal moments that are too large, or that the real one lacks, and can choose the wrong order."], "caution": "The crystal's structure or ground state is in some doubt; see the notes after the results.", "values": {"mean_charges_e": {"Ti": 1.35, "Co": -0.97, "Cu": -0.38}, "mean_basin_volumes_Å3": {"Ti": 9.5, "Co": 14.8, "Cu": 13.4}}, "structure": {"cell": {"a": 3.012, "b": 12.499, "c": 4.002}, "sites": [["Ti", "4c", 0, 0.0887, 0.25], ["Co", "4c", 0, 0.426, 0.25], ["Cu", "4c", 0, 0.7605, 0.25]], "relaxed_in": "r²SCAN", "starting_structure": "a calculated one from the Alexandria database"}, "ground_state": {"method": "r²SCAN", "program": "our DFT code", "energy_above_hull_meV_per_atom": 64, "magnetic_order": "antiferromagnetic"}, "notes_on_the_results": {"notes": ["The remaining notes are on the crystal's structure and ground state.", "Learned potentials relaxed some other structures of this formula and put them higher, and DFT didn't calculate them, so one may still be lower."]}, "run_times": {"this_property": ["Our DFT code, r²SCAN single point with Bader charges (12 atoms, 560 k-points, spin-polarised): 44 s on 16 vCPUs (AMD EPYC)."]}}